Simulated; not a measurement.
{"formula": "Na2ZnSiS4", "space_group": "I-4", "property": "relaxed structure and formation energy", "method": {"name": "r²SCAN", "program": "dft", "known_error": "On compounds other than oxides and halides in our tests, it missed measured formation enthalpies by 0.06 eV per atom and volumes by 1.6% on average. Its competing phases and elements may have used any of our builds. Put on one zero, their energies agreed within 0.13 meV per atom in nine of ten, but about one magnetic run in fifty ended in another state."}, "notes": ["A learned potential took the relaxation's first steps, and DFT finished it. No distortion of lower symmetry was looked for, except any that an order of spins or orbitals brings, so the crystal may be unstable against one.", "The hull is built from a list of measured and predicted phases of these elements, in the same method. Most of those were relaxed by a learned potential and then loosely by DFT, which in a few left the potential's cell as it was.", "A label such as Na1 counts that element's sites, in the structure's order.", "The formation energy is relative to bcc Na, hcp Zn, diamond Si and orthorhombic S₈.", "Our list of phases has no other structure of this formula, so none was compared.", "The gap in r²SCAN is typically 20 to 30% too narrow, by our tests."], "values": {"formation_energy_eV_per_atom": -1.123, "energy_above_hull_meV_per_atom": 17, "cohesive_energy_eV_per_atom": 3.64, "band_gap_eV": 3.89, "gap_is_direct": false, "least_direct_gap_eV": 3.91, "density_g_per_cm3": 2.52, "volume_Å3_per_atom": 22.02, "magnetic_order": "none", "dimensions_of_bonding": 3, "is_polar": false, "nearest_neighbours_Å": {"Si–S": 2.13, "Zn–S": 2.33, "Na–S": 2.72}, "neighbours": {"Na1": "4 S at 2.72 Å [NaS₄, with angles of 100 and 131°]", "Na2": "4 S at 2.87 Å [NaS₄, with angles of 99 and 134°]", "Zn": "4 S at 2.33 Å [ZnS₄ tetrahedron, angles 103 to 122°]", "Si": "4 S at 2.13 Å [SiS₄ tetrahedron, angles 106 to 117°]", "S": "1 Si at 2.13 Å, 1 Zn at 2.33 Å (Si–S–Zn 119°) and 2 Na at 2.72 and 2.87 Å"}, "shortest_distances_of_other_pairs_Å": {"Na–Na": 3.85, "Na–Zn": 3.85, "Na–Si": 3.85, "Zn–Si": 3.85}, "lowest_mixture_of_other_formulas": [{"formula": "Na2SiS3", "space_group": "P2_1/c", "share_of_atoms": 0.75, "formation_energy_eV_per_atom": -1.194, "structure_is_by_analogy": true}, {"formula": "ZnS", "space_group": "F-43m", "share_of_atoms": 0.25, "formation_energy_eV_per_atom": -0.982, "structure_is_from": "the Materials Project"}], "energy_above_that_mixture_meV_per_atom": 17}, "structure": {"cell": {"a": 6.283, "c": 8.927}, "sites": [["Na", "2a", 0, 0, 0], ["Na", "2c", 0, 0.5, 0.25], ["Zn", "2b", 0, 0, 0.5], ["Si", "2d", 0, 0.5, 0.75], ["S", "8g", 0.1785, 0.2718, 0.6256]], "relaxed_in": "r²SCAN", "before_relaxation": {"source": "a calculated one, made by putting other elements into a structure from the Materials Project or the Crystallography Open Database and relaxing it with the learned potential PET-OMat", "space_group": "I-4", "cell": {"a": 6.283, "c": 9.239}, "sites": [["Na", "2a", 0, 0, 0], ["Na", "2c", 0, 0.5, 0.25], ["Zn", "2b", 0, 0, 0.5], ["Si", "2d", 0, 0.5, 0.75], ["S", "8g", 0.1787, 0.2719, 0.6271]]}}, "notes_on_the_results": {"notes": ["Through its 4 S, each Na shares corners with 4 Na (Na–S–Na 87°), 4 Zn and 4 Si. Through its 4 S, Zn shares corners with 8 Na and 4 Si. Through its 4 S, Si shares corners with 8 Na and 4 Zn.", "No moments survive from a start with parallel spins.", "The band gap is indirect, from the zone-boundary point k = (0.5, 0.5, 0) to Γ. The least direct gap lies at Γ. Here k is in the reciprocal axes of the conventional cell."]}, "run_times": {"relaxation_and_ground_state": ["The learned potential PET-MAD, first guess at the structure, which DFT may not use (8 atoms): 13 s on 4 vCPUs (AMD EPYC).", "r²SCAN single point, 2 runs (8 atoms): 8 s (4×4×4 k-mesh, spin-polarised) and 18 s (6×6×6 k-mesh) on 4 vCPUs.", "r²SCAN relaxation (8 atoms, 4×4×4 k-mesh, 5 steps): 7 s on 4 vCPUs (AMD EPYC 9R45).", "r²SCAN single point with band energies, 3 runs (8 atoms, 4×4×4 k-mesh): from 7 s (bands at 17 k-points) to 25 s (bands at 62 k-points) on 4 vCPUs, summing to 39 s.", "Together these used 5.7 vCPU-minutes."]}}